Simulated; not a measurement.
{"formula": "Ba2Ag2ZnO2Se2", "space_group": "Cmce", "property": "electric field gradients and quadrupole couplings", "method": {"name": "r²SCAN", "program": "dft", "known_error": "In our tests on 74 crystals, 83 quadrupole couplings of various elements lay typically 10% from the measured ones, and within 25% four times in five, though small ones can be far off."}, "notes": ["The gradients are for atoms at rest. Vzz is the tensor's principal value of largest size. A coupling is the size of eQVzz/h, for the isotope's tabulated quadrupole moment Q (Stone, IAEA, INDC(NDS)-0833, 2021).", "The remaining notes are on the crystal's structure and ground state.", "r²SCAN puts Cu's and Ag's filled d levels too high, so such a compound's gap is typically 0.6 to 1.1 eV too narrow, and can close."], "structure": {"cell": {"a": 20.159, "b": 6.063, "c": 6.063}, "sites": [["Ag", "8e", 0.25, 0.2476, 0.25], ["Ba", "8d", 0.4131, 0, 0], ["Zn", "4a", 0, 0, 0], ["O", "8f", 0, 0.2156, 0.2156], ["Se", "8d", 0.163, 0, 0]], "relaxed_in": "r²SCAN", "starting_structure": "a calculated one from the Materials Project"}, "values": {"sites": {"Ag": {"Vzz_1e21_V_per_m2": -1.34, "asymmetry": 0.06}, "Ba": {"Vzz_1e21_V_per_m2": 1.65, "asymmetry": 0.0, "isotope": "137Ba", "quadrupole_coupling_size_MHz": 9.4, "highest_NQR_line_MHz": 4.7}, "Zn": {"Vzz_1e21_V_per_m2": -17.7, "asymmetry": 0.39, "Vzz_axis": "towards a neighbouring O", "isotope": "67Zn", "quadrupole_coupling_size_MHz": 52.3, "highest_NQR_line_MHz": 15.3}, "O": {"Vzz_1e21_V_per_m2": 7.26, "asymmetry": 0.3, "isotope": "17O", "quadrupole_coupling_size_MHz": 4.49, "highest_NQR_line_MHz": 1.32}, "Se": {"Vzz_1e21_V_per_m2": 10.2, "asymmetry": 0.0}}}, "ground_state": {"method": "r²SCAN", "program": "dft", "energy_above_hull_meV_per_atom": 21, "magnetic_order": "none"}, "run_times": {"this_property": ["r²SCAN single point with electric field gradients (18 atoms, 100 k-points): 27 s on 4 vCPUs (AMD EPYC)."]}}